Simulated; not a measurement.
{"formula": "Ba2RhAg", "space_group": "R3m", "property": "Bader charges", "method": {"name": "r²SCAN+rVV10, with Bader's analysis of the density", "program": "our DFT code", "known_error": "In our tests on over 100 crystals, our DFT code's and VASP's mean charges of an element differed by 0.01 e in the median, and by about 0.3 e at most, in perchlorates, where our DFT code's match a calculation with all the electrons."}, "notes": ["A Bader charge is not an oxidation state: in a salt it's usually smaller, and in an alloy it also counts how the atoms share the space.", "Our own script averages the atoms' charges, and gives any maximum of the density on a bond between two like atoms of a non-metal or metalloid to those atoms.", "Electrons between the atoms, as in an electride, count as an atom's unless the density has a maximum there."], "values": {"mean_charges_e": {"Ba": 0.86, "Rh": -1.09, "Ag": -0.63}, "mean_basin_volumes_Å3": {"Ba": 47.5, "Rh": 30.7, "Ag": 26.4}}, "structure": {"cell": {"a": 4.605, "c": 24.864}, "sites": [["Ba", "3a", 0, 0, 0], ["Ba", "3a", 0, 0, 0.1619], ["Rh", "3a", 0, 0, 0.414], ["Ag", "3a", 0, 0, 0.7477]], "relaxed_in": "r²SCAN+rVV10", "starting_structure": "a calculated one from the Alexandria database"}, "ground_state": {"method": "r²SCAN+rVV10", "program": "our DFT code", "energy_above_hull_meV_per_atom": 66, "magnetic_order": "none"}, "run_times": {"this_property": ["Our DFT code, r²SCAN+rVV10 single point with Bader charges (4 atoms, 1,728 k-points): 72 s on 4 vCPUs (Intel Xeon)."]}}